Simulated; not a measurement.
{"material": "amorphous Si₇₀Y₂₅Sr₅ oxide", "family": "silicate, aluminate and oxynitride glasses", "design": {"Al": 0, "Mg": 0, "Sr": 5, "La": 0, "Y": 25, "Sc": 0, "Ta": 0, "Ti": 0, "nitrogen": 0}, "nominal_atomic_percent": {"Si": 24.78, "Y": 8.85, "Sr": 1.77, "O": 64.6}, "method": "A learned potential (a NEP fitted to r²SCAN) cooled 16 melts of about 400 atoms from 3950 K at 7 K/ps in LAMMPS. Anions were kept from pairing in the melts, and any percentage of N in the name is of the anions. The densities and neighbours are the potential's, at 300 K, over the 16 that stayed amorphous. The mean coordination counts the anions around a cation, which lie within 2.1 Å of Si, 3.3 Å of Sr and 3 Å of Y. The neighbours are counted in the same way. The rest are means over small cells, which the potential quenched faster. r²SCAN in the DFT code relaxed the atoms without spin, in a cell whose volume the potential had set, and HSE06 was run on the result. A gap lies between a cell's highest filled and lowest empty levels at Γ, so tail and defect states count. The formation energy is from the elements' crystals and O₂ and N₂ molecules, with no correction. The quench is many orders of magnitude faster than any real melt's, and the glass has no hydrogen or pores, so a deposited film may be denser or lighter. This composition may crystallise or unmix when it is really melted.", "check_against_measurements": {"summary": "This method's density was compared with 56 measurements on bulk silicate, aluminate and oxynitride glasses, of which 23 were new after the potential's last refit. It was 4% low on average and 11% low at worst, in the only glass with Ta, and a change between two glasses was off by 3.7% (root mean square). Only one glass had Ti, and every one with nitrogen also had Mg, Sr, Sc, Y or La. The number density is the same quantity over the known mean mass, so it has the same errors. No deposited film was compared, and nor was any gap, formation energy or coordination number.", "properties": {"density": {"bar": "met", "least_change_taken_as_resolved": "8%"}, "number density": {"bar": "met", "least_change_taken_as_resolved": "8%"}}}, "density_g_per_cm3": {"mean": 3.103, "standard_error": 0.01}, "atoms_per_nm3": {"mean": 69.934, "standard_error": 0.181}, "mean_coordination": {"mean": 4.739, "standard_error": 0.009}, "formation_energy_ev_per_atom": {"mean": -3.156, "standard_error": 0.009}, "r2scan_gap_ev": {"mean": 4.86, "standard_error": 0.048}, "hse06_gap_ev": {"mean": 5.949, "standard_error": 0.047}, "each_glass_density_g_per_cm3": [3.089, 3.164, 3.128, 3.151, 3.12, 3.119, 2.994, 3.046, 3.075, 3.068, 3.098, 3.113, 3.103, 3.133, 3.121, 3.126], "neighbours": {"Si": {"O": {"number": 4.002, "distance_angstrom": 1.631}}, "Sr": {"O": {"number": 7.212, "distance_angstrom": 2.718}}, "Y": {"O": {"number": 6.308, "distance_angstrom": 2.357}}}, "small_cells": {"asked": 6, "relaxed": 6, "with_hse06": 6, "whose_relaxation_ended_early": 0, "with_crystalline_order": 0}, "run_times": ["a learned potential's quench at 7 K/ps in LAMMPS, 4 melts to a run, 4 runs (399 to 401 atoms): 4,048 to 4,211 s each on 4 vCPUs (AMD EPYC).", "a learned potential's quench of 6 small cells in LAMMPS (82 atoms): 194 s on 4 vCPUs (AMD EPYC).", "r²SCAN relaxation, 6 runs (79 to 82 atoms): 34 to 82 s each on 16 vCPUs (Intel Xeon).", "r²SCAN single point, 6 runs (79 to 82 atoms): 6 to 18 s each on 16 vCPUs (AMD EPYC, Intel Xeon).", "HSE06 single point, 6 runs (79 to 82 atoms): 15 to 42 s each on 16 vCPUs (AMD EPYC, Intel Xeon)."]}